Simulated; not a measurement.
{"formula": "La2Ni4IrSn3", "space_group": "P-4m2", "property": "Bader charges", "method": {"name": "r²SCAN, with Bader's analysis of the density", "program": "our DFT code", "known_error": "In our tests on over 100 crystals, our DFT code's and VASP's mean charges of an element differed by 0.01 e in the median, and by about 0.3 e at most, in perchlorates, where our DFT code's match a calculation with all the electrons."}, "notes": ["Sites are numbered by element in the order of the structure's list, and are given only where an element's atoms differ by 0.05 e or more.", "A Bader charge is not an oxidation state: in a salt it's usually smaller, and in an alloy it also counts how the atoms share the space.", "Our own script averages the atoms' charges, and gives any maximum of the density on a bond between two like atoms of a non-metal or metalloid to those atoms.", "Electrons between the atoms, as in an electride, count as an atom's unless the density has a maximum there.", "The values leave out spin–orbit coupling.", "The remaining notes are on the crystal's structure and ground state.", "The magnetic orders were compared without spin–orbit coupling, which is strong on Ir, and can change which is lowest."], "caution": "The crystal's structure or ground state is in some doubt; see the notes after the results.", "structure": {"cell": {"a": 4.335, "c": 10.357}, "sites": [["La", "2g", 0, 0.5, 0.2555], ["Ni", "1a", 0, 0, 0], ["Ni", "1b", 0.5, 0.5, 0], ["Ni", "2g", 0, 0.5, 0.6264], ["Ir", "1c", 0.5, 0.5, 0.5], ["Sn", "1d", 0, 0, 0.5], ["Sn", "2g", 0, 0.5, 0.8747]], "relaxed_in": "r²SCAN", "starting_structure": "a calculated one from the Alexandria database"}, "values": {"mean_charges_e": {"La": 1.56, "Ni": -0.45, "Ir": -1.0, "Sn": -0.11}, "charges_of_unlike_sites_e": {"Sn1": 0.12, "Sn2": -0.22}, "mean_basin_volumes_Å3": {"La": 21.7, "Ni": 15.7, "Ir": 23.0, "Sn": 21.8}}, "ground_state": {"method": "r²SCAN", "program": "our DFT code", "energy_above_hull_meV_per_atom": 102, "magnetic_order": "ferromagnetic", "kind_of_order_is_decided_in_this_method": false}, "notes_on_the_results": {"notes": ["The remaining notes are on the crystal's structure and ground state.", "The magnetic order is undecided, since the lowest states are too close to rank with confidence. DFT often gives a metal weak moments that the real one lacks, so this one's may not be real."]}, "run_times": {"this_property": ["Our DFT code, r²SCAN single point with Bader charges (10 atoms, 512 k-points, spin-polarised): 43 s on 16 vCPUs (AMD EPYC)."]}}